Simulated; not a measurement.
{"formula": "Mg2Pd2Pt4B", "space_group": "I4/mmm", "property": "electric field gradients and quadrupole couplings", "method": {"name": "r²SCAN", "program": "our DFT code", "known_error": "These runs use's own PAW data, which differ from the ground state's."}, "notes": ["The gradients are for atoms at rest. Vzz is the tensor's principal value of largest size. A coupling is the size of eQVzz/h, for the isotope's tabulated quadrupole moment Q (Stone, IAEA, INDC(NDS)-0833, 2021).", "Spin–orbit coupling is left out, which can move the gradients at and beside Pt. In our tests it moved some heavy elements' by next to nothing, and Bi's in Bi₂Se₃ by over half.", "We haven't compared a gradient at Pt with measurement, so the known error doesn't cover it."], "caution": "Some of these results are doubtful; see the notes after them.", "values": {"sites": {"Mg": {"Vzz_1e21_V_per_m2": -0.27, "asymmetry": 0.0, "isotope": "25Mg", "quadrupole_coupling_size_MHz": 1.28, "highest_NQR_line_MHz": 0.385}, "Pd": {"Vzz_1e21_V_per_m2": -1.99, "asymmetry": 0.0, "isotope": "105Pd", "quadrupole_coupling_size_MHz": 31.7, "highest_NQR_line_MHz": 9.51}, "Pt": {"Vzz_1e21_V_per_m2": -9.75, "asymmetry": 0.13, "Vzz_axis": "at right angles to c (towards a neighbouring B)"}, "B": {"Vzz_1e21_V_per_m2": 0.51, "asymmetry": 0.0, "isotope": "11B", "quadrupole_coupling_size_MHz": 0.502, "highest_NQR_line_MHz": 0.251}}}, "structure": {"cell": {"a": 5.659, "c": 8.211}, "sites": [["Mg", "4d", 0, 0.5, 0.25], ["Pd", "4e", 0, 0, 0.2559], ["Pt", "8h", 0.2581, 0.2581, 0], ["B", "2a", 0, 0, 0]], "relaxed_in": "r²SCAN", "starting_structure": "a calculated one from the Alexandria database"}, "ground_state": {"method": "r²SCAN", "program": "our DFT code", "energy_above_hull_meV_per_atom": 0, "magnetic_order": "none"}, "notes_on_the_results": {"notes": ["Among the atoms of Pt, Vzz lies along 2 different directions.", "By Löwdin's projections in our DFT code, Pt's d orbitals hold 9.11 electrons, and dxy + dx²−y² − (dxz + dyz)/2 − dz² is +0.30, with z along the axis of Vzz. These counts move charge from anions to cations, so they compare only between sites with like neighbours, and to about 0.03 electron. A positive imbalance makes Vzz more positive, but uneven p orbitals, which aren't counted, often outweigh it.", "The gradient at Pd and Pt is what is left of large parts that cancel. In our repeats of gradients over 0.3 × 10²¹ V/m² that passed our other checks, our DFT code's and VASP's sizes differed by over a quarter at 3 of 36 sites of Pd.", "At Mg, Pd and B, a coarser mesh of k-points may change the gradient by up to a quarter, or by 0.04 × 10²¹ V/m² where it is small."]}, "run_times": {"this_property": ["Our DFT code, r²SCAN single point with electric field gradients (9 atoms, 2,800 k-points): 59 s on 4 vCPUs (Intel Xeon).", "Our DFT code, r²SCAN single point with electric field gradients on a coarser k-mesh as a check (9 atoms, 11×11×11 k-mesh): 54 s on 4 vCPUs (Intel Xeon).", "Our DFT code, r²SCAN single point (9 atoms, 9×9×9 k-mesh): 19 s on 4 vCPUs (AMD EPYC).", "Together these used 8.8 vCPU-minutes."]}}